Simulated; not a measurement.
{"formula": "Ca2AuSb", "space_group": "Fm-3m", "property": "self-trapping of a carrier as a small polaron", "of": {"carrier": "hole"}, "method": {"name": "r²SCAN+rVV10 supercell at one k-point, searched from several distortions in PBEsol, with the carrier's self-interaction avoided by taking its energy from an orbital of the distorted, neutral cell and its forces from a run with a twentieth of it", "program": "VASP 6.6.1, with our DFT code for the permittivities", "known_error": "In 34 cases in oxides and halides, of which only three were free holes, it agreed with measurement on whether a carrier traps itself."}, "notes": ["A starting distortion around a single atom was calculated for Ca, Au and Sb.", "The values leave out spin–orbit coupling.", "The remaining notes are on the crystal's structure and ground state.", "The ground state's two gaps alone don't show whether spin–orbit coupling has inverted the bands.", "Without spin–orbit coupling, a narrow gap in r²SCAN+rVV10 of a compound of Sb, Te, Hg or Tl can be too wide as well as too narrow.", "With spin–orbit coupling a gap in r²SCAN+rVV10 is usually too narrow, unless the bands are inverted, so it needn't be nearer the real one than the gap without."], "structure": {"cell": {"a": 7.446}, "sites": [["Ca", "8c", 0.25, 0.25, 0.25], ["Au", "4a", 0, 0, 0], ["Sb", "4b", 0.5, 0.5, 0.5]], "relaxed_in": "r²SCAN+rVV10", "starting_structure": "a calculated one from the Open Quantum Materials Database"}, "values": {"trapping_energy_eV": 0.0}, "ground_state": {"method": "r²SCAN+rVV10", "program": "our DFT code", "energy_above_hull_meV_per_atom": 43, "magnetic_order": "none"}, "notes_on_the_results": {"notes": ["The supercell has 48 atoms, and its images lie 10.5 Å apart. In that cell, at one mean-value k-point, away from Γ, VASP relaxed three starting distortions with PBEsol, in which none bound the hole, and then the likeliest of them with r²SCAN+rVV10. In r²SCAN+rVV10, at that k-point, the undistorted cell's highest filled orbital is 45% on Au, 33% on Sb and 21% on Ca, counting only what lies within spheres about the atoms.", "No self-trapped hole was found. From the likeliest starting structure it spread too far to count as localised in both functionals, even when the forces that it exerts on the atoms were artificially increased. So the trapping energy is given as 0. A large polaron, wider than the cell, isn't ruled out.", "The remaining notes are on the crystal's structure and ground state.", "Another structure of this formula, one from our own calculations in space group P2_1/m, lies 42 meV per atom below the crystal."]}, "run_times": {"this_property": ["Our DFT code, r²SCAN single point, 2 runs (4 atoms): 5 s (5×5×5 k-mesh) and 6 s (7×7×7 k-mesh) on 4 vCPUs (AMD EPYC).", "Our DFT code, r²SCAN single point with band energies, 4 runs (4 atoms, 6×6×6 k-mesh): from 6 s (bands at 18 k-points) to 7 s (bands at 21 k-points) on 4 vCPUs (AMD EPYC), summing to 26 s.", "Our DFT code, r²SCAN DFPT Γ-point phonons, permittivity and Born charges with their ground state (4 atoms, 7×7×7 k-mesh, 11×11×11 k-mesh for the density and further k-points of its own for the field's response): 2.2 min on 4 vCPUs (Intel Xeon)."]}}